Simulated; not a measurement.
{"step": "a step that breaks Ga1–O265 and O81–H272 and forms O74–H272, which the search gave in place of Ga–O + HF → Ga–F + H–O", "site": "one of the stack's own Ga–O bonds", "place": "2.3 Å into the amorphous InGaZnO₄ from interface 1, amorphous InGaZnO₄ under amorphous Al₂O₃", "stack": "amorphous Al₂O₃ on amorphous InGaZnO₄", "model": "The clean cell has 270 atoms and is 11.0 × 11.0 Å in the plane. It repeats 14 Å of amorphous InGaZnO₄ and 11 Å of amorphous Al₂O₃, with no vacuum. The periodic stack has 14 Å of amorphous InGaZnO₄ and 11 Å of amorphous Al₂O₃, with two abrupt interfaces and no hydrogen. Both glasses were melted and quenched together, with walls to keep their cations from mixing, on the learned potential NEP89, and then annealed on the learned potential PET-MAD, while a restraint kept the layers from polarising along the normal. This one was chosen from 8 that r²SCAN relaxed, by their energies, gaps, built-in fields and odd coordinations. r²SCAN aged it by keeping whichever of 630 local disturbances lowered it, and relaxed its atoms and its period at a fixed area. The disorder of so small a cell leaves a built-in field of about 0.4 V/nm in the amorphous InGaZnO₄, in r²SCAN. It is one model of many possible local structures.", "method": "Plane-wave PAW DFT in our DFT code, with waves that fade out about a cutoff of 510 eV and end at 561, the one k-point (¼, ¼, ¼) and 0.01 eV of Gaussian smearing. A model of springs sketched routes for this step, with its possible partners and the sides from which they meet. PET-MAD and another learned potential followed those, and proposed 2 routes. The meta-GGA r²SCAN took a single point at each one's top, and relaxed the ends of each, with all atoms free in a fixed lattice. It ran a climbing-image nudged elastic band of five inner images on 2 of them, and the one with about the lowest top is given, with a preference for the named bonds and for low ends. The screened hybrid HSE06 then relaxed that route's ends and band again. The values in the double range-separated hybrid HISS are single points on HSE06's structures. The values in r²SCAN+rVV10 and the GGA RPBE are single points on r²SCAN's structures. The periodic images of each stage's fitted dipole are removed by this study's own model of layered dielectrics. Every functional's start, top and end were solved with a search for lower electronic states. This is one step at one site of one model, and another mechanism can be lower. The energies have no vibrations, tunnelling or temperature.", "known_errors": "Against 10 measured activation energies of H₂'s reaction with dangling bonds and of the H's loss, with zero-point terms, HSE06 was 0.35 eV off on average (16% of their size). That missed our marks, but beat predicting no change between like cases. The others' mean misses were: HISS 0.36 eV (17%), r²SCAN 0.39 eV (18%). At the Si and Ge of a channel, its barriers counted from H₂ in the gas were on average 0.33 eV too low (21%), and its energies to free an H atom 0.48 eV too high (18%). Some of the measured barriers count from H₂ dissolved in the oxide, which could move that first error by 0.1 eV (6%) either way. Those are all in Si, SiGe, SiC or SiO₂, and no other material's, passivant's or step's energy was checked. In 162 cases drawn at random, a wider search from another seed found a top over 0.1 eV lower in r²SCAN for 11, by up to 1.05 eV (65% of its barrier). In 124 cases, VASP's r²SCAN barrier on the same structures differed by 0.01 eV on average (0.9%).", "notes": ["The path was begun for the named step, so a more direct one between these ends can be much lower.", "In HSE06 and r²SCAN the step between the relaxed ends differs from its name, as O81–H272 also breaks and F271–H272 is parted at both ends.", "In HSE06 and r²SCAN no part of the molecule ends on the bond's own Ga3.", "The two paths differ in whether Ga3–O74, In37–O218 and In37–O100 change, so some of the functionals' spread may come from that."], "conventions": "The reaction energy is the end's less the start's. Each is this route's own local minimum, with the reactants or the products side by side, and their lowest form can lie well under it. Atoms keep their numbers in the clean stack, but for added ones and the site's own H, which follow those, and z runs across the layers. Each near atom is given in one periodic image, so a bond may cross the cell's edge. An IAO charge is an atom's charge in our DFT code's intrinsic atomic orbitals.", "bonds_in_HSE06": {"broken": ["Ga1–O265", "O81–H272"], "formed": ["O74–H272"]}, "barrier_eV": {"HSE06": 0.4, "HISS": 0.41, "r²SCAN": 0.46, "r²SCAN+rVV10": 0.46, "RPBE": 0.47}, "reverse_barrier_eV": {"HSE06": 0.64, "HISS": 0.75, "r²SCAN": 0.62, "r²SCAN+rVV10": 0.6, "RPBE": 0.48}, "reaction_energy_eV": {"HSE06": -0.23, "HISS": -0.34, "r²SCAN": -0.16, "r²SCAN+rVV10": -0.14, "RPBE": 0.0}, "eV over the neutral site alone and HF in the gas": {"start": {"HSE06": 0.03, "HISS": -0.03, "r²SCAN": -0.35, "r²SCAN+rVV10": -0.57, "RPBE": 0.47}, "top": {"HSE06": 0.44, "HISS": 0.38, "r²SCAN": 0.11, "r²SCAN+rVV10": -0.11, "RPBE": 0.94}, "end": {"HSE06": -0.2, "HISS": -0.38, "r²SCAN": -0.51, "r²SCAN+rVV10": -0.71, "RPBE": 0.47}}, "agreement_of_the_functionals": {"spread_of_the_barrier": "0.07 eV, or 17% of HSE06's barrier", "all_give_the_reaction_energy_one_sign": true}, "paths": {"HSE06": {"distance_along_it_angstrom": [0.0, 0.77, 1.56, 2.26, 2.97, 3.62, 4.3], "uncorrected_energy_eV": [0.0, 0.03, 0.18, 0.41, 0.09, -0.19, -0.22], "lengths_angstrom": {"Ga1–O265": [2.14, 2.33, 2.68, 2.73, 2.66, 2.69, 2.72], "Ga3–O74": [2.02, 2.01, 1.98, 2.02, 2.19, 2.33, 2.31], "Ga3–F271": [4.47, 4.46, 4.13, 4.13, 4.17, 4.6, 4.76], "O74–H272": [2.59, 2.57, 2.44, 1.82, 1.11, 0.97, 0.97], "O81–H272": [0.99, 1.0, 1.23, 1.79, 2.28, 2.1, 1.91], "F271–H272": [1.53, 1.49, 1.1, 0.96, 1.27, 1.87, 2.13]}}, "r²SCAN": {"distance_along_it_angstrom": [0.0, 0.81, 1.56, 2.26, 2.81, 3.36, 3.86], "uncorrected_energy_eV": [0.0, 0.03, 0.19, 0.46, 0.28, -0.08, -0.15], "lengths_angstrom": {"Ga1–O265": [2.14, 2.31, 2.63, 2.66, 2.6, 2.58, 2.67], "Ga3–O74": [2.04, 2.02, 1.99, 2.03, 2.15, 2.3, 2.34], "Ga3–F271": [4.53, 4.48, 4.16, 4.17, 4.14, 4.47, 4.77], "In37–O100": [2.79, 2.43, 2.4, 2.38, 2.39, 2.39, 2.41], "In37–O218": [2.42, 2.8, 2.86, 2.89, 2.89, 2.88, 2.81], "O74–H272": [2.58, 2.55, 2.42, 1.81, 1.27, 0.99, 0.98], "O81–H272": [1.0, 1.01, 1.21, 1.81, 2.21, 2.18, 1.95], "F271–H272": [1.55, 1.49, 1.13, 0.97, 1.13, 1.67, 2.08]}}}, "hydrogen's_vibrations_in_r²SCAN": {"moving_atoms_with_all_others_held": ["H272"], "harmonic_modes_per_cm": {"start": [891, 1146, 3008], "top": ["400i", 988, 2995], "end": [627, 955, 3419]}, "zero_point_energy_to_add_eV": {"barrier": {"H": -0.066, "D": -0.047}, "reverse_barrier": {"H": -0.063, "D": -0.045}, "reaction_energy": {"H": -0.003, "D": -0.002}}}, "rates": {"about": "Estimates as (kT/h) exp(−barrier/kT), with any zero-point term above, and with no entropy or tunnelling. They are for atoms that already lie as at that end, so the supply of a reactant isn't in them. A barrier under 0.15 eV has none, nor has a path with no top between its ends, or an end that is held or that lies over a dip. The isotope ratio is from the harmonic partition functions of the modes above. An error of 0.1 eV is a factor of 18 at 125 °C, and of 6 at 400 °C.", "forward at 125 °C": {"log10_per_second": {"HSE06": 8.7, "HISS": 8.6, "r²SCAN": 7.9, "r²SCAN+rVV10": 7.9, "RPBE": 7.8}, "spread_in_decades": 0.9, "rate_over_that_with_D_for_every_moving_H": 1.8}, "forward at 400 °C": {"log10_per_second": {"HSE06": 10.6, "HISS": 10.6, "r²SCAN": 10.2, "r²SCAN+rVV10": 10.2, "RPBE": 10.1}, "spread_in_decades": 0.5, "rate_over_that_with_D_for_every_moving_H": 1.6}, "reverse at 125 °C": {"log10_per_second": {"HSE06": 5.6, "HISS": 4.2, "r²SCAN": 5.9, "r²SCAN+rVV10": 6.1, "RPBE": 7.6}, "spread_in_decades": 3.4, "rate_over_that_with_D_for_every_moving_H": 1.9}, "reverse at 400 °C": {"log10_per_second": {"HSE06": 8.8, "HISS": 8.0, "r²SCAN": 9.0, "r²SCAN+rVV10": 9.1, "RPBE": 10.0}, "spread_in_decades": 2.0, "rate_over_that_with_D_for_every_moving_H": 1.7}}, "electrons_in_HSE06": {"gap of amorphous InGaZnO₄, eV": 2.62, "start": {"iao_charges": {"F271": -0.63, "H272": 0.37, "Ga3": 1.0, "O74": -0.92}}, "top": {"iao_charges": {"F271": -0.44, "H272": 0.44, "Ga3": 1.0, "O74": -0.94}}, "end": {"iao_charges": {"F271": -0.64, "H272": 0.37, "Ga3": 1.01, "O74": -0.82}}}, "ends_in_HSE06": {"start": [{"atom": "F271", "bonds_angstrom": {"Zn53": 2.057}}, {"atom": "H272", "bonds_angstrom": {"O81": 0.994}}, {"atom": "Ga3", "bonds_angstrom": {"O268": 1.815, "O103": 1.93, "O138": 1.94, "O266": 2.001, "O74": 2.017}}, {"atom": "O74", "bonds_angstrom": {"Ga12": 1.888, "Zn44": 1.975, "Ga3": 2.017}, "bond_angles_degrees": [94.2, 95.1, 109.5]}], "end": [{"atom": "F271", "bonds_angstrom": {"Zn53": 2.066}}, {"atom": "H272", "bonds_angstrom": {"O74": 0.973}}, {"atom": "Ga3", "bonds_angstrom": {"O268": 1.793, "O103": 1.882, "O138": 1.886, "O266": 1.913}, "bond_angles_degrees": [86.5, 87.1, 106.6, 113.4, 116.1, 135.7]}, {"atom": "O74", "bonds_angstrom": {"H272": 0.973, "Ga12": 1.909, "Zn44": 2.13}, "bond_angles_degrees": [105.7, 116.4, 125.7]}]}, "near_atoms_in_HSE06_angstrom": {"start": {"H272": [-0.28, -0.09, -0.97], "F271": [-1.02, 0.59, 0.18], "O81": [0.21, -0.08, -1.84], "O74": [1.65, -0.29, 0.76], "Zn53": [-0.13, 2.02, -1.0], "Ga12": [0.48, -0.49, 2.23], "Zn41": [0.51, -2.33, -1.61], "O253": [0.38, 2.87, 0.63], "Ga10": [2.17, 0.48, -1.74], "O90": [-1.31, -2.67, -0.63], "O83": [-0.23, 1.12, 2.87], "Ga1": [-0.96, -0.73, -3.51], "Ga8": [-0.85, 2.57, 1.94], "O102": [-3.4, -0.37, 0.27], "Ga3": [2.43, -2.14, 0.94], "O218": [-1.85, 2.39, -1.76], "Zn44": [3.29, 0.65, 1.34], "O103": [1.44, -3.28, -0.27], "In39": [-3.26, 1.56, -0.45], "O268": [1.45, -2.26, 2.46], "Ga7": [-3.02, -0.75, 2.05], "O117": [-2.68, 2.42, 1.52], "O138": [4.14, -1.23, 0.98], "Ga6": [2.95, -4.38, -0.65], "O266": [3.64, -3.74, 1.0], "O265": [-1.97, -1.59, -5.19]}, "top, those over 0.1 Å from the start": {"H272": [0.0, 0.0, 0.0], "F271": [-0.83, 0.28, 0.39], "O81": [0.32, 0.15, -1.75], "O74": [1.59, -0.34, 0.83], "Zn53": [-0.07, 2.02, -1.1], "Ga12": [0.49, -0.56, 2.35], "Zn41": [0.55, -2.21, -1.55], "Ga10": [2.19, 0.56, -1.88], "Ga1": [-0.85, -0.42, -3.14], "O102": [-3.3, -0.33, 0.28], "O218": [-1.82, 2.45, -1.64], "In39": [-3.32, 1.54, -0.58], "O265": [-2.06, -1.58, -5.29]}, "end, those over 0.1 Å from the start": {"H272": [0.86, -0.02, 0.14], "F271": [-1.12, 0.73, 0.41], "O81": [0.38, 0.05, -1.71], "O74": [1.48, -0.25, 0.85], "Zn53": [-0.12, 1.87, -1.0], "Ga12": [0.41, -0.55, 2.4], "Zn41": [0.56, -2.18, -1.52], "Ga10": [2.23, 0.58, -1.92], "Ga1": [-0.78, -0.48, -3.13], "Ga3": [2.48, -2.32, 1.03], "Zn44": [3.38, 0.65, 1.17], "O138": [4.02, -1.22, 1.03], "O265": [-2.02, -1.58, -5.29]}}, "other_routes_in_r²SCAN": ["Its top lies 0.14 eV over the given one's, and in it O90–H272 also breaks and F271–H272 doesn't change as named."], "run_times": ["r²SCAN relaxation in our DFT code (270 atoms): 71 s on 16 vCPUs (AMD EPYC).", "r²SCAN single point with a search for lower states in our DFT code, 4 runs (270 to 272 atoms): 135 to 284 s each on 16 vCPUs (AMD EPYC).", "sketches of the reaction's routes from a model of springs: 4 s on 2 vCPUs (AMD EPYC).", "searches for saddles and their ends with a learned potential, and not DFT (272 atoms): 42 s on one shared H100.", "r²SCAN single point in our DFT code, 2 runs (272 atoms): 69 to 78 s each on 16 vCPUs (AMD EPYC).", "r²SCAN relaxation of a reaction's end in our DFT code, 4 runs (272 atoms): 200 to 284 s each on 16 vCPUs (AMD EPYC, Intel Xeon).", "search of the reaction's routes with the learned potential PET-MAD (272 atoms): 1,055 s on 16 vCPUs (AMD EPYC).", "r²SCAN elastic band in our DFT code, 2 runs (272 atoms): 1,152 to 1,199 s each on 16 vCPUs (AMD EPYC).", "HSE06 relaxation in our DFT code (270 atoms): 19 s on one H200.", "HSE06 single point with a search for lower states in our DFT code, 4 runs (270 to 272 atoms): 35 to 38 s each on one H200.", "HSE06 relaxation of a reaction's end in our DFT code, 2 runs (272 atoms): 20 to 24 s each on one H200.", "HSE06 elastic band in our DFT code (272 atoms): 91 s on one H200.", "HISS single point with a search for lower states in our DFT code, 3 runs (272 atoms): 55 to 85 s each on one H200.", "HISS single point with a search for lower states in our DFT code (270 atoms): 63 s on one H100.", "RPBE single point with a search for lower states in our DFT code, 4 runs (270 to 272 atoms): 80 to 195 s each on 16 vCPUs (AMD EPYC).", "r²SCAN+rVV10 single point with a search for lower states in our DFT code, 4 runs (270 to 272 atoms): 106 to 209 s each on 16 vCPUs (AMD EPYC).", "r²SCAN displacements of hydrogen in our DFT code, 3 runs (272 atoms): 254 to 272 s each on 16 vCPUs (AMD EPYC, Intel Xeon)."]}